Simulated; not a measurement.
{"formula": "Sr2SnO4", "space_group": "Cmce", "property": "effective masses", "method": {"name": "r²SCAN without spin–orbit coupling or phonons, as the bare bands' conductivity masses, averaged over each edge's carriers at 300 K", "program": "The DFT code and BoltzTraP2 26.3.1"}, "notes": ["A carrier's mass is the harmonic mean over directions.", "The distance to the next band is the least at one k-point, among the states within 0.1 eV of the edge.", "Coordinates of k are in the reciprocal axes of the conventional cell.", "The remaining notes are on the crystal's structure and ground state.", "The gap in r²SCAN is typically 20 to 30% too narrow, by our tests."], "caution": "Some of these results are doubtful; see the notes after them.", "values": {"electron_mass_mₑ": 0.41, "electron_masses_by_direction_mₑ": {"along c": 0.37, "along a": 0.37, "along b": 0.51}, "electron_density_of_states_mass_mₑ": 0.4, "effective_density_of_conduction_states_at_300_K_per_cm3": 6.4e+18, "conduction_bottom_at": "Γ", "distance_to_the_next_conduction_band_eV": 2.08, "hole_mass_mₑ": 5.6, "hole_masses_by_direction_mₑ": {"along b": 3.6, "along c": 7.3, "along a": 8.2}, "hole_density_of_states_mass_mₑ": 7.9, "effective_density_of_valence_states_at_300_K_per_cm3": 5.6e+20, "valence_top_at": "near k = (0, 1, 0.27)", "distance_to_the_next_valence_band_eV": 0.0}, "structure": {"cell": {"a": 5.718, "b": 12.535, "c": 5.807}, "sites": [["Sr", "8f", 0, 0.1469, 0.4873], ["Sn", "4a", 0, 0, 0], ["O", "8e", 0.25, 0.4833, 0.25], ["O", "8f", 0, 0.1628, 0.0468]], "relaxed_in": "r²SCAN", "starting_structure": "a calculated one from the Materials Project"}, "ground_state": {"method": "r²SCAN", "program": "dft", "energy_above_hull_meV_per_atom": 0, "magnetic_order": "none"}, "notes_on_the_results": {"on_the_method": {"known_error": "We have no test on bands as narrow as its holes', whose masses depend strongly on the functional, and whose real carriers often hop as small polarons, while in our tests the electrons' masses of 12 semiconductors were 8% off HSE06's."}}, "run_times": {"this_property": ["r²SCAN single point with band energies, 2 runs (14 atoms, 48 k-points): 12 s (bands at 21 k-points) and 13 s (bands at 60 k-points) on 4 vCPUs.", "r²SCAN single point with band energies, 4 runs (14 atoms, 48 k-points): from 11 s (bands at 285 k-points) to 23 s (bands at 320 k-points) on 16 vCPUs, summing to 72 s.", "BoltzTraP2, band interpolation and Boltzmann transport (14 atoms, 9 bands, 537 irreducible k-points): 27 s on 4 vCPUs (AMD EPYC).", "Together these used 23 vCPU-minutes."]}}